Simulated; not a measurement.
{"formula": "Ti4NiAl11", "space_group": "P4mm", "property": "electric field gradients and quadrupole couplings", "method": {"name": "r²SCAN", "program": "our DFT code", "known_error": "In our tests on 74 crystals, none a known magnet or with a U, 83 quadrupole couplings lay typically 10% from the measured ones, but small ones can be far off, and in four salts with nearly degenerate d orbitals Fe's Mössbauer splittings were mostly 1.6 to 3 times too large."}, "notes": ["The gradients are for atoms at rest. Vzz is the tensor's principal value of largest size. A coupling is the size of eQVzz/h, for the isotope's tabulated quadrupole moment Q (Stone, IAEA, INDC(NDS)-0833, 2021). A site's number counts its element's sites in the structure's order.", "The gradient at Ni is less sure than the known error says. In our repeats of gradients over 0.3 × 10²¹ V/m² that passed our other checks, our DFT code's and VASP's sizes differed by over a quarter at 17 of 48 sites of Ni and 12 of 44 of Ir, against 4% of all others.", "The gradients are those of the magnetic state, whose order, uneven filling of the orbitals or slight distortion can give a site a gradient or an asymmetry that the structure's symmetry forbids. Where it makes a site's atoms differ, the largest is given. An NQR line leaves out the hyperfine field of that order, which would split it.", "The remaining notes are on the crystal's structure and ground state.", "r²SCAN can give a metal moments that are too large, or that the real one lacks, and can choose the wrong order."], "caution": "Some of these results are doubtful; see the notes after them.", "values": {"sites": {"Ti1": {"Vzz_1e21_V_per_m2": -1.04, "asymmetry": 0.0, "isotope": "49Ti", "quadrupole_coupling_size_MHz": 6.19, "highest_NQR_line_MHz": 1.33}, "Ti2": {"Vzz_1e21_V_per_m2": -0.31, "asymmetry": 0.0, "isotope": "49Ti", "quadrupole_coupling_size_MHz": 1.84, "highest_NQR_line_MHz": 0.394}, "Ti3": {"Vzz_1e21_V_per_m2": -0.22, "asymmetry": 0.0, "isotope": "49Ti", "quadrupole_coupling_size_MHz": 1.3, "highest_NQR_line_MHz": 0.279}, "Ti4": {"Vzz_1e21_V_per_m2": -1.89, "asymmetry": 0.0, "isotope": "49Ti", "quadrupole_coupling_size_MHz": 11.3, "highest_NQR_line_MHz": 2.42}, "Ni": {"Vzz_1e21_V_per_m2": 4.8, "asymmetry": 0.0, "isotope": "61Ni", "quadrupole_coupling_size_MHz": 18.8, "highest_NQR_line_MHz": 9.39}, "Al1": {"Vzz_1e21_V_per_m2": 2.86, "asymmetry": 0.0, "Vzz_axis": "along c", "isotope": "27Al", "quadrupole_coupling_size_MHz": 10.2, "highest_NQR_line_MHz": 3.05}, "Al2": {"Vzz_1e21_V_per_m2": 2.73, "asymmetry": 0.0, "Vzz_axis": "along c", "isotope": "27Al", "quadrupole_coupling_size_MHz": 9.66, "highest_NQR_line_MHz": 2.9}, "Al3": {"Vzz_1e21_V_per_m2": 2.54, "asymmetry": 0.0, "Vzz_axis": "along c", "isotope": "27Al", "quadrupole_coupling_size_MHz": 8.99, "highest_NQR_line_MHz": 2.7}, "Al4": {"Vzz_1e21_V_per_m2": 2.28, "asymmetry": 0.02, "Vzz_axis": "at right angles to c", "isotope": "27Al", "quadrupole_coupling_size_MHz": 8.08, "highest_NQR_line_MHz": 2.42}, "Al5": {"Vzz_1e21_V_per_m2": 0.9, "asymmetry": 0.95, "Vzz_axis": "at right angles to c", "isotope": "27Al", "quadrupole_coupling_size_MHz": 3.19, "highest_NQR_line_MHz": 0.851}, "Al6": {"Vzz_1e21_V_per_m2": 2.14, "asymmetry": 0.11, "Vzz_axis": "at right angles to c", "isotope": "27Al", "quadrupole_coupling_size_MHz": 7.59, "highest_NQR_line_MHz": 2.27}, "Al7": {"Vzz_1e21_V_per_m2": -0.88, "asymmetry": 0.01, "Vzz_axis": "along c", "isotope": "27Al", "quadrupole_coupling_size_MHz": 3.13, "highest_NQR_line_MHz": 0.94}}}, "structure": {"cell": {"a": 3.879, "c": 16.181}, "sites": [["Ti", "1a", 0, 0, 0], ["Ti", "1a", 0, 0, 0.2404], ["Ti", "1b", 0.5, 0.5, 0.4984], ["Ti", "1b", 0.5, 0.5, 0.7315], ["Ni", "1a", 0, 0, 0.4951], ["Al", "1a", 0, 0, 0.7396], ["Al", "1b", 0.5, 0.5, 0.2534], ["Al", "1b", 0.5, 0.5, 0.9939], ["Al", "2c", 0.5, 0, 0.1213], ["Al", "2c", 0.5, 0, 0.3793], ["Al", "2c", 0.5, 0, 0.6095], ["Al", "2c", 0.5, 0, 0.8659]], "relaxed_in": "r²SCAN", "starting_structure": "a calculated one from the Materials Project"}, "ground_state": {"method": "r²SCAN", "program": "our DFT code", "energy_above_hull_meV_per_atom": 58, "magnetic_order": "antiferromagnetic", "kind_of_order_is_decided_in_this_method": false}, "notes_on_the_results": {"notes": ["By Löwdin's projections, Al1's p orbital along the axis of Vzz holds 0.60 electrons, and the two across it 0.80 each on average; Al2's p orbital along the axis of Vzz holds 0.60 electrons, and the two across it 0.79 each on average; Al3's p orbital along the axis of Vzz holds 0.62 electrons, and the two across it 0.79 each on average. These counts move charge from anions to cations, so they compare only between sites with like neighbours, and to about 0.03 electron. In our tests an imbalance of under 0.2 electron followed the gradient poorly.", "At Ti1, Ti2, Ti3, Ti4 and Ni, a coarser mesh of k-points may change the gradient by up to a quarter, or by 0.04 × 10²¹ V/m² where it is small.", "Where the asymmetry is near 1, Vzz's sign and axis say little.", "The remaining notes are on the crystal's structure and ground state.", "The magnetic order is undecided, since the lowest states are too close to rank with confidence."]}, "run_times": {"this_property": ["Our DFT code, r²SCAN single point with electric field gradients, 2 runs (32 atoms, spin-polarised): 45 s (128 k-points) and 76 s (196 k-points) on 16 vCPUs (AMD EPYC).", "Our DFT code, r²SCAN single point (32 atoms, 196 k-points, spin-polarised): 1.8 min on 16 vCPUs (AMD EPYC).", "Together these used 61 vCPU-minutes."]}}